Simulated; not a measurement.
{"stack_from_the_bottom_up": "Ru(0001) | about 4 Å of melt-quenched TiO | Ru(0001)", "subject": "The electrical resistance and the adhesion of a thin melt-quenched film between two conductors, as at the floor of a via in a chip's wiring.", "series": ["Films of melt-quenched TiO between two crystals of Ru(0001) (what changes is the film's thickness)"], "method": {"structure": "Plane-wave PAW r²SCAN in our DFT code, at 0 K, with a smooth cutoff centred on 540 eV and no spin–orbit coupling. The slab has 146 atoms and 76 Å², with vacuum beyond it and a dipole correction. Its crystals share one plane lattice, at which each bulk was relaxed along the normal. Each lead's outer planes keep that bulk's spacing, and the upper ones move as one block. The rest was relaxed with 12 k-points in the plane and 0.2 eV of Gaussian smearing, without spin.", "search": "The film's atoms were placed at random and heated to 3500 K between frozen leads, at a chosen density, on the learned potential PET-MAD-XS. It was cooled at once or within up to 7 ps (with every mass set to 40 u), and then briefly warmed to 700 K with the leads and its thickness free. Of 45 such quenches, PET-MAD picked the lowest that kept both leads whole and were nowhere much ordered, or else the least ordered. r²SCAN relaxed 3, which can order one further, and its lowest is given. So they're small samples of a very fast quench, chosen against order, and neither the film's lowest form nor a deposited film.", "resistance": "Landauer transmission at zero bias between two semi-infinite perfect crystals, from plane-wave PAW DFT in our DFT code, in r²SCAN, PBEsol and LAK (the meta-GGA of Lebeda, Aschebrock and Kümmel), all on one structure. The junction's potential comes from a slab of 278 atoms, with about 15 Å or more of each crystal, k-points that span 38 Å or more, a Gaussian smearing of 0.1 eV and no search for lower electronic states. Each crystal's potential comes from a bulk run of its own. The plane waves fade out smoothly around 540 eV in r²SCAN, 510 eV in PBEsol and 570 eV in LAK. The conductance per area, G, is averaged over the electrons' energies at 300 K, with the atoms at rest, and is summed over 74 inequivalent k-points in r²SCAN, on a fixed mesh of 12×12. With G₁ and G₂ the perfect crystals' ballistic conductances, the specific resistance is 1/G − (1/G₁ + 1/G₂)/2, a formula that takes the arriving electrons' directions to be randomised. 1 fΩ m² is 10⁻¹⁵ Ω m².", "adhesion": "The stack is parted at the weakest rigid cut that was found, which may run through the film, along one of its faces or just inside a lead. The rigid work of separation leaves each half's atoms as they were. The potentials ranked 74 partings, and r²SCAN their best. The relaxed work is the same cut's, and is lowered by any energy that the quenched film frees by rearranging, so that cut or another may relax to much less. The whole film is also parted rigidly from each lead, which strips off any of its light atoms that have bonded to that lead, and can leave one with no neighbour. Each half keeps the stack's plane lattice, and for the relaxed work was shaken and relaxed by r²SCAN, with no search for reconstructions. The energies are single points with 24 k-points and 0.15 eV of smearing, extrapolated to none, each with a search for lower electronic states, which tries other magnetic orders in r²SCAN only. PBEsol and RPBE use r²SCAN's structures, scaled evenly to their own mean volume of the two leads."}, "checks_and_errors": {"resistance": "This method missed its lab check. On sharp joins of 27 pairs of elemental metals, the main method differed from the resistances measured in cold, mostly sputtered multilayers by a factor of 1.8 on average, with 16 too high, and several off by over threefold. A magnet counted by a quarter of the sum of its two spins' resistances. Without the 4 pairs that mix most in those samples the mean factor was 1.6. Where two pairs' measurements differ by over 75%, it ordered them rightly 83% of the time. Through a layer of h-BN it was many orders of magnitude under the one measurement, whose transferred sheet may not have been in clean contact. We found no usable measurement for a conducting liner, a residue or a compound's join. As a second code, SIESTA with TBtrans repeated 88 of our smaller junctions in PBEsol, on the same structures and by the same formula. Of those, 53 had a liner or residue, and 81 were drawn at random. It gave no result on 2 more. It hadn't finished 2 more. Our DFT code's whole resistance differed from SIESTA's by a median 1.9%, and by at most 17%.", "adhesion": "Works of adhesion missed our lab check, on 12 similar pairs, nearly all with Cu. Clean cells at 0 K differed from the measurements, most of which were made hot, by 99% of their size on average (10 too high).", "our_tests_of_these_stacks": "In 12 stacks without a quenched film, longer leads with refined k-points moved the resistance by under 4%, but by 9% through graphene, and in eight denser k-points moved the work by under 1%. The other samples show how much the arrangement matters. No wider repeat or slower quench was tried.", "limits": "Each sample is one small periodic patch, whose atoms are at rest. Semilocal functionals can make an oxide or a nitride conduct too well."}, "layers_in_r²SCAN": {"lower Ru": {"crystal": "hcp", "surface_cells": 12, "principal_strains_in_the_plane_percent": [0.0, 0.0], "strain_along_the_normal_percent": 0.0}, "TiO": {"atoms": {"Ti": 13, "O": 13}, "atoms_per_nm2": 34.2, "range_of_their_heights_A": 2.82}, "upper Ru": {"crystal": "hcp", "surface_cells": 12, "principal_strains_in_the_plane_percent": [0.0, 0.0], "strain_along_the_normal_percent": 0.0, "least_angle_between_its_closest_rows_and_those_of_the_crystal_below_deg": 0}}, "resistance": {"by_method": {"r²SCAN": {"specific_resistance_fOhm_m2": 5.76, "conductance_per_fOhm_m2": 0.1575, "perfect_crystal's_ballistic_conductance_per_fOhm_m2": 1.69, "percent_of_channels_reflected": 90.7, "change_in_the_resistance_on_every_other_k_point_percent": -0.7}, "PBEsol": {"specific_resistance_fOhm_m2": 4.64, "conductance_per_fOhm_m2": 0.1911, "perfect_crystal's_ballistic_conductance_per_fOhm_m2": 1.68, "percent_of_channels_reflected": 88.6, "change_in_the_resistance_on_every_other_k_point_percent": 0.0}, "LAK": {"specific_resistance_fOhm_m2": 6.43, "conductance_per_fOhm_m2": 0.1425, "perfect_crystal's_ballistic_conductance_per_fOhm_m2": 1.7, "percent_of_channels_reflected": 91.6, "change_in_the_resistance_on_every_other_k_point_percent": 0.5}}, "range_across_methods_as_percent_of_their_mean": 31.9, "what_it_adds_to_a_via_of_10_by_10_nm_in_r²SCAN_ohm": 57.6}, "adhesion": {"the weakest cut": {"rigid_work_of_separation_J_m2": {"r²SCAN": 3.34, "PBEsol": 3.29, "RPBE": 2.39}, "relaxed_work_of_separation_J_m2": {"r²SCAN": 1.5, "PBEsol": 1.5, "RPBE": 0.7}, "where": "The cut leaves 5 Ti + 4 O of the film below it and 9 O + 8 Ti above.", "work_functions_of_the_relaxed_faces_in_r²SCAN_eV": {"lower half": 4.28, "upper half": 4.01}}, "lower Ru | TiO": {"rigid_work_of_parting_the_whole_film_from_that_lead_J_m2": {"r²SCAN": 4.25, "PBEsol": 4.51, "RPBE": 3.68}}, "TiO | upper Ru": {"rigid_work_of_parting_the_whole_film_from_that_lead_J_m2": {"r²SCAN": 4.37, "PBEsol": 4.69, "RPBE": 3.75}}}, "other_samples": [{"r²SCAN_energy_over_the_given_form_J_m2": 0.08, "r²SCAN_specific_resistance_fOhm_m2": 4.8, "r²SCAN_rigid_work_of_separation_J_m2": 3.99, "r²SCAN_relaxed_work_of_separation_J_m2": 1.3, "notes": ["The cut leaves 5 O + 5 Ti of the film below it and 8 O + 8 Ti above.", "As the halves relaxed, 18 of the film's 26 atoms moved by over 0.5 Å, and the furthest went 2.4 Å."]}, {"r²SCAN_energy_over_the_given_form_J_m2": 0.106, "r²SCAN_specific_resistance_fOhm_m2": 4.78, "r²SCAN_rigid_work_of_separation_J_m2": 3.1, "r²SCAN_relaxed_work_of_separation_J_m2": 1.17, "notes": ["The cut leaves 7 O + 7 Ti of the film below it and 6 O + 6 Ti above.", "As the halves relaxed, 9 of the film's 26 atoms moved by over 0.5 Å, and the furthest went 1.6 Å."]}], "bonds_and_charges_in_r²SCAN": {"TiO": {"its_atoms": {"O": {"atoms": 13, "mean_bader_charge_e": -1.26}, "Ti": {"atoms": 13, "mean_bader_charge_e": 1.82}}, "their_neighbours": {"O-O": {"shortest_A": 2.3}, "O-Ti": {"shortest_A": 1.84, "within_2.53_A": {"for_each_atom": 3.5, "mean_A": 2.01}}, "O-Ru": {"shortest_A": 2.08, "within_2.53_A": {"for_each_atom": 0.2, "mean_A": 2.21}}, "Ti-O": {"shortest_A": 1.84, "within_2.53_A": {"for_each_atom": 3.5, "mean_A": 2.01}}, "Ti-Ti": {"shortest_A": 2.77, "within_3.48_A": {"for_each_atom": 4.6, "mean_A": 3.14}}, "Ti-Ru": {"shortest_A": 2.36, "within_3.48_A": {"for_each_atom": 3.6, "mean_A": 2.85}}}, "the_leads'_atoms_that_it_touches_beyond_that_range": {"Ru": {"atoms": 24, "mean_bader_charge_e": -0.32}}}, "the leads' deeper relaxed planes": {"lower Ru": {"Ru": {"atoms": 24, "mean_bader_charge_e": 0.01}}, "upper Ru": {"Ru": {"atoms": 24, "mean_bader_charge_e": 0.01}}}, "net_bader_charge_e_per_nm2": {"lower Ru": -5.1, "TiO": 9.4, "upper Ru": -4.3}}, "notes": ["With only 13 heavy atoms, the film is too small to be called ordered or disordered.", "Of its 13 O atoms, the lower lead bonds to 1 and the upper to 2.", "As the halves relaxed, 12 of the film's 26 atoms moved by over 0.5 Å, and the furthest went 1.1 Å.", "r²SCAN found moments of up to 0.8 μB in the upper half and 1.1 μB in the rigid upper half, counting the slab's far faces.", "PBEsol found moments of up to 0.7 μB in the upper half and 1.1 μB in the rigid upper half, counting the slab's far faces.", "RPBE found moments of up to 0.8 μB in the upper half and 1.1 μB in the rigid upper half, counting the slab's far faces."], "structure": {"about": "The relaxed slab. Its first 24 atoms and its next 24 are perfect crystal, which the lower and the upper lead continue.", "cell_A": [[9.3682, 0.0, 0.0], [-4.6841, 8.1131, 0.0], [0.0, 0.0, 37.0]], "atoms_A": [["Ru", 0.0, 0.0, 8.631], ["Ru", 0.0, 2.704, 8.631], ["Ru", 0.0, 5.409, 8.631], ["Ru", 4.684, 0.0, 8.631], ["Ru", 4.684, 2.704, 8.631], ["Ru", 4.684, 5.409, 8.631], ["Ru", -2.342, 6.761, 8.631], ["Ru", 2.342, 1.352, 8.631], ["Ru", 2.342, 4.057, 8.631], ["Ru", 2.342, 6.761, 8.631], ["Ru", 7.026, 1.352, 8.631], ["Ru", -2.342, 4.057, 8.631], ["Ru", -3.903, 6.761, 6.5], ["Ru", 0.781, 1.352, 6.5], ["Ru", 0.781, 4.057, 6.5], ["Ru", 0.781, 6.761, 6.5], ["Ru", 5.465, 1.352, 6.5], ["Ru", 5.465, 4.057, 6.5], ["Ru", -1.561, 5.409, 6.5], ["Ru", 3.123, 0.0, 6.5], ["Ru", 3.123, 2.704, 6.5], ["Ru", 3.123, 5.409, 6.5], ["Ru", 7.807, 0.0, 6.5], ["Ru", -1.561, 2.704, 6.5], ["Ru", 4.412, 4.885, 28.19], ["Ru", 4.412, 2.181, 28.19], ["Ru", -0.272, 7.59, 28.19], ["Ru", -0.272, 4.885, 28.19], ["Ru", -0.272, 2.181, 28.19], ["Ru", 4.412, 7.59, 28.19], ["Ru", 2.07, 6.237, 28.19], ["Ru", 2.07, 3.533, 28.19], ["Ru", 2.07, 0.829, 28.19], ["Ru", -2.614, 6.237, 28.19], ["Ru", 6.754, 3.533, 28.19], ["Ru", 6.754, 0.829, 28.19], ["Ru", 5.192, 3.533, 30.321], ["Ru", 5.192, 0.829, 30.321], ["Ru", 0.508, 6.237, 30.321], ["Ru", 0.508, 3.533, 30.321], ["Ru", 0.508, 0.829, 30.321], ["Ru", 5.192, 6.237, 30.321], ["Ru", 2.85, 4.885, 30.321], ["Ru", 2.85, 2.181, 30.321], ["Ru", -1.834, 7.59, 30.321], ["Ru", -1.834, 4.885, 30.321], ["Ru", 7.534, 2.181, 30.321], ["Ru", 2.85, 7.59, 30.321], ["Ru", 5.481, 6.712, 14.973], ["Ru", 0.812, 1.431, 14.997], ["Ru", 0.778, 4.058, 15.008], ["Ru", 0.761, 6.749, 15.009], ["Ru", 5.464, 1.374, 14.958], ["Ru", 5.502, 3.988, 14.948], ["Ru", -1.554, 5.376, 15.032], ["Ru", 3.089, 0.01, 15.059], ["Ru", 3.085, 2.716, 15.089], ["Ru", 3.054, 5.396, 15.051], ["Ru", 7.723, 0.01, 15.056], ["Ru", -1.57, 2.74, 14.959], ["Ru", 9.349, 0.001, 12.914], ["Ru", 0.003, 2.714, 12.854], ["Ru", -0.001, 5.423, 12.889], ["Ru", -0.005, 8.095, 12.902], ["Ru", 4.658, 2.699, 12.853], ["Ru", 4.653, 5.395, 12.904], ["Ru", -2.335, 6.748, 12.879], ["Ru", 2.34, 1.35, 12.889], ["Ru", 2.334, 4.067, 12.903], ["Ru", 2.341, 6.775, 12.952], ["Ru", 7.04, 1.354, 12.868], ["Ru", -2.341, 4.059, 12.823], ["Ru", -3.911, 6.759, 10.776], ["Ru", 0.78, 1.346, 10.769], ["Ru", 0.781, 4.065, 10.766], ["Ru", 0.787, 6.766, 10.765], ["Ru", 5.463, 1.346, 10.77], ["Ru", 5.453, 4.056, 10.757], ["Ru", -1.563, 5.415, 10.759], ["Ru", 3.118, 0.001, 10.766], ["Ru", 3.113, 2.71, 10.768], ["Ru", 3.111, 5.416, 10.768], ["Ru", 3.122, 8.103, 10.764], ["Ru", -1.556, 2.698, 10.753], ["Ru", 5.24, 3.596, 21.751], ["Ru", 5.118, 0.882, 21.707], ["Ru", 0.479, 6.201, 21.857], ["Ru", 0.497, 3.507, 21.848], ["Ru", 0.499, 0.826, 21.783], ["Ru", 5.203, 6.227, 21.83], ["Ru", 2.88, 4.805, 21.882], ["Ru", 2.845, 2.22, 21.818], ["Ru", -1.853, 7.55, 21.806], ["Ru", -1.871, 4.858, 21.853], ["Ru", 7.54, 2.176, 21.781], ["Ru", 2.855, 7.606, 21.809], ["Ru", 4.417, 4.888, 23.969], ["Ru", 4.402, 2.195, 23.974], ["Ru", -0.279, 7.61, 23.89], ["Ru", -0.282, 4.872, 23.932], ["Ru", -0.295, 2.182, 23.912], ["Ru", 4.397, 7.592, 23.924], ["Ru", 2.068, 6.227, 23.91], ["Ru", 2.051, 3.523, 24.003], ["Ru", 2.08, 0.822, 23.919], ["Ru", -2.639, 6.245, 23.946], ["Ru", 6.741, 3.517, 23.971], ["Ru", 6.731, 0.846, 23.868], ["Ru", 5.192, 3.531, 26.06], ["Ru", 5.186, 0.822, 26.049], ["Ru", 0.502, 6.244, 26.052], ["Ru", 0.494, 3.528, 26.07], ["Ru", 0.505, 0.826, 26.041], ["Ru", 5.184, 6.255, 26.067], ["Ru", 2.84, 4.895, 26.065], ["Ru", 2.846, 2.174, 26.064], ["Ru", -1.827, 7.587, 26.051], ["Ru", -1.837, 4.884, 26.051], ["Ru", 7.526, 2.172, 26.058], ["Ru", 2.839, 7.594, 26.042], ["O", 5.952, 3.775, 18.156], ["Ti", 0.728, 7.988, 19.566], ["Ti", 2.49, 5.536, 19.669], ["Ti", 7.074, 2.343, 17.273], ["Ti", 4.807, 5.032, 16.989], ["O", -1.566, 5.348, 18.68], ["Ti", 4.72, 2.919, 19.461], ["O", 3.19, 2.281, 18.382], ["O", 0.943, 1.129, 18.465], ["O", 4.05, 4.862, 18.871], ["Ti", 2.423, 0.883, 19.759], ["O", -1.005, 2.746, 18.684], ["O", -3.63, 6.602, 17.99], ["O", 5.663, 1.396, 18.407], ["O", 0.596, 6.115, 19.781], ["Ti", -1.803, 6.552, 17.234], ["O", 2.711, 7.548, 19.657], ["O", 1.379, 4.176, 18.587], ["O", -0.988, 7.889, 18.46], ["Ti", -0.294, 4.308, 19.552], ["Ti", 4.172, 1.147, 17.066], ["Ti", 0.262, 0.04, 16.962], ["Ti", 1.608, 2.776, 17.354], ["Ti", 8.592, 1.013, 19.57], ["Ti", 6.057, 5.345, 19.555], ["O", 7.911, 0.564, 17.368]]}, "run_times": ["r²SCAN relaxation of a bulk crystal, in our DFT code (2 atoms): 13 s on 8 vCPUs (AMD EPYC).", "r²SCAN relaxation of the bulk crystals on their common plane lattice, in our DFT code (2 atoms): 13 s on 16 vCPUs (AMD EPYC).", "melting and quenching of the film with the learned potentials PET-MAD-XS and PET-MAD (146 atoms): 1,051 s on 16 vCPUs (Intel Xeon).", "r²SCAN relaxation of the stack, in our DFT code, 3 runs (146 atoms): 61 to 166 s each on one H200.", "r²SCAN single point, in our DFT code, 24 runs (60 to 146 atoms): 39 to 296 s each on one H200.", "search for the weakest rigid cut with the learned potentials PET-MAD-XS and PET-MAD, 3 runs (146 atoms): 93 to 132 s each on 16 vCPUs (AMD EPYC, Intel Xeon).", "r²SCAN relaxation of one of the parted halves, in our DFT code, 7 runs (69 to 77 atoms): 18 to 42 s each on one H200.", "PBEsol relaxation of a bulk crystal, in our DFT code (2 atoms): 8 s on 16 vCPUs (AMD EPYC).", "PBEsol single point, in our DFT code, 8 runs (60 to 146 atoms): 20 to 53 s each on one H200.", "RPBE relaxation of a bulk crystal, in our DFT code (2 atoms): 6 s on 16 vCPUs (AMD EPYC).", "RPBE single point, in our DFT code, 9 runs (60 to 146 atoms): 20 to 52 s each on one H200.", "PBEsol single point, in our DFT code (86 atoms): 42 s on one H100.", "r²SCAN transmission in our DFT code, 3 runs (278 atoms): 186 to 206 s each on one H200.", "PBEsol transmission in our DFT code (278 atoms): 181 s on one H200.", "LAK transmission in our DFT code (278 atoms): 193 s on one H200."]}